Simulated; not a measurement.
{"formula": "Mn(NH2SO3)2·4H2O", "space_group": "P2_1/c", "property": "magnetic ground state among collinear orders", "method": {"name": "r²SCAN+U+rVV10 (U = 1.7 eV on Mn)", "program": "dft", "known_error": "On oxides and halides with a U in our tests, it told rightly whether a magnet has a net moment or is an antiferromagnet in 158 of 184, missed measured ordered moments by 0.3 μB on average, and gave an order to 10 of 11 that really have none. Its competing phases and elements may have used any of our builds. Put on one zero, their energies agreed within 0.13 meV per atom in nine of ten, but about one magnetic run in fifty ended in another state."}, "notes": ["The moments are spins alone, and a site's is that within a sphere whose radius is about 0.4 of its atom's shortest bond.", "In our tests on oxides of divalent Mn or Ni, the gap in r²SCAN with a U was mostly too narrow, by up to 1.8 eV."], "caution": "Some of these results are doubtful; see the notes after them.", "structure": {"cell": {"a": 6.014, "b": 5.202, "c": 15.25, "beta": 91.97}, "sites": [["N", "4e", 0.2602, 0.0688, 0.3133], ["H", "4e", 0.1068, 0.1277, 0.2898], ["H", "4e", 0.2375, 0.7162, 0.1275], ["H", "4e", 0.2291, 0.5597, 0.0395], ["H", "4e", 0.3091, 0.1933, 0.4236], ["H", "4e", 0.4133, 0.2183, 0.0176], ["H", "4e", 0.3759, 0.1176, 0.2688], ["Mn", "2a", 0, 0, 0], ["S", "4e", 0.254, 0.7507, 0.3245], ["O", "4e", 0.0624, 0.7073, 0.3795], ["O", "4e", 0.2268, 0.7346, 0.0637], ["O", "4e", 0.2186, 0.6315, 0.2379], ["O", "4e", 0.2771, 0.2309, 0.4856], ["O", "4e", 0.4674, 0.6809, 0.3649]], "relaxed_in": "r²SCAN+U+rVV10 (U = 1.7 eV on Mn)", "starting_structure": "a calculated one from the Materials Project"}, "values": {"magnetic_order": "ferromagnetic", "kind_of_order_is_decided_in_this_method": false, "net_moment_μB_per_formula_unit": 5.0, "magnetisation_T": 0.24, "site_moments_μB": {"Mn": 4.28}, "list_of_orders": [{"order": "spins opposed in all of the Mn–Mn pairs at 5.20 Å, all at 6.01 Å and half at 8.06 Å", "energy_meV_per_magnetic_atom": -0.3}, {"order": "spins opposed in all of the Mn–Mn pairs at 5.20 Å, none at 6.01 Å and half at 8.06 Å", "energy_meV_per_magnetic_atom": -0.2}, {"order": "spins opposed in none of the Mn–Mn pairs at 5.20 Å, all at 6.01 Å and all at 8.06 Å", "energy_meV_per_magnetic_atom": -0.2}, {"order": "spins opposed in none of the Mn–Mn pairs at 5.20 Å, all at 6.01 Å and half at 8.06 Å", "energy_meV_per_magnetic_atom": -0.1}, {"order": "parallel spins", "energy_meV_per_magnetic_atom": 0}]}, "ground_state": {"method": "r²SCAN+U+rVV10", "program": "dft", "energy_above_hull_meV_per_atom": 60}, "notes_on_the_results": {"notes": ["By their coarse meshes of k-points, the list's energies can be several meV off.", "The lowest orders that were compared lie within 1 meV per magnetic atom of each other, so in this method the crystal would order only below about 10 K, if at all, unless other pairs of spins couple more strongly.", "The magnetic order is undecided, since the lowest states are too close to rank with confidence. One of them has opposed spins and no net moment, and the values are for another.", "No state is clearly lower than this one, of those found from eight collinear starts. The list's distances and energies, per Mn, are from rougher runs with fewer k-points, on the structure relaxed from parallel spins. With the full k-points, and relaxed only where that promised a gain, the best other state lies 0.3 meV per Mn lower. That is so slight that parallel spins are shown by convention. The gap depends on the order: in r²SCAN+U+rVV10 and on the same k-points, another state, with opposed spins and no net moment, has a gap that is 0.19 eV wider. The list leaves out further states, from −0.1 up."]}}